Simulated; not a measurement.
{"formula": "Cu2CdGeSe3S", "space_group": "Cm", "property": "point defect", "of": {"defect": "Fe on Cu's site"}, "method": {"name": "DD-RSH-CAM supercell at one k-point, with the atoms held where r²SCAN left them after a search in PBEsol, and corrected for its size", "program": "VASP 6.6.1, with our DFT code for the band gap and the permittivities, and pydefect 0.10.1 for the correction", "known_error": "Only four levels of V to Ni in semiconductors were checked, which were 0.5 eV from measured ones on average and up to 1.2."}, "notes": ["Those differ slightly, which adds to the error of any difference between the runs, and can by itself fail a check.", "Charges from +3 to −1 were calculated, in a supercell of 48 atoms whose images lie 10.5 Å apart. There, at one mean-value k-point, away from Γ, VASP relaxed 23 defect structures with PBEsol, and then, with r²SCAN, the best at each charge that the defect held. A relaxation stops, often at its first step in the second functional, once it is predicted to gain under 4 meV more in the first or 8 meV in the second, and that gain is counted. One that runs out of steps may have up to 50 meV left. The size correction (after Kumagai and Oba) uses a static permittivity of 11.6 to 12.0 by axis, from our DFT code's perturbation theory with r²SCAN. That functional gives this crystal a direct gap of only 0.30 eV, so the permittivity is a rough one, from a coarse k-mesh that avoids the points of high symmetry.", "Only the nearest neighbours are listed, so longer bonds may be left out.", "The remaining notes are on the crystal's structure and ground state.", "r²SCAN puts Cu's and Ag's filled d levels too high, so such a compound's gap is typically 0.6 to 1.1 eV too narrow, and can close."], "caution": "Some of these results are doubtful; see the notes after them.", "structure": {"cell": {"a": 8.054, "b": 8.074, "c": 6.76, "beta": 126.05}, "sites": [["Cu", "4b", 0, 0.2356, 0], ["Cd", "2a", 0.4869, 0, 0.4781], ["Ge", "2a", 0.9993, 0, 0.4831], ["Se", "2a", 0.6307, 0, 0.2102], ["Se", "4b", 0.1311, 0.2315, 0.757], ["S", "2a", 0.0929, 0, 0.2239]], "relaxed_in": "r²SCAN", "starting_structure": "a calculated one from the Open Quantum Materials Database"}, "values": {"host_band_gap_eV": 1.39, "stable_charges": [1, 0], "further_charges_may_be_stable": true, "transition_levels": [{"charges": "+1/0", "above_valence_band_eV": null, "below_conduction_band_eV": null}]}, "ground_state": {"method": "r²SCAN", "program": "our DFT code", "energy_above_hull_meV_per_atom": 9, "magnetic_order": "none"}, "notes_on_the_results": {"notes": ["VASP then ran DD-RSH-CAM on three of the defect's structures and on the perfect cell, with the atoms held. Those are the states that were stable in r²SCAN or might become so, with any other spin that lay lowest in PBEsol but that neither of the two could hold, and the hybrid hasn't tested any other charge. The valence-band top is the perfect cell's highest level, moved by r²SCAN's step from its k-point to the true top, and the gap of 1.4 eV is DD-RSH-CAM's by our DFT code. DD-RSH-CAM's share of exact exchange falls from 100% at short range to 9% at long range, which is the inverse of the crystal's electronic permittivity, and is half way between at 0.4 Å. In our tests DD-RSH-CAM gives Cu₂O its measured gap, but makes those of CuCl, CuBr and CuI 0.5 to 0.8 eV too wide.", "As the Fermi level rises through the gap, the defect's charge goes from +1 to 0. (+1/0) isn't settled: at a charge of 0, a further electron may well be held like the one before it, but this method can't show by how much. It isn't known whether the defect can turn negative.", "Counting from the valence-band top, the study from r²SCAN's energies, in HSE06's gap of 1.0 eV, has (+1/0) at 0.92 eV. That puts (+1/0) 0.10 eV below HSE06's conduction-band bottom.", "At a charge of +1, with four unpaired electrons and 98% of the atoms' spin on one Fe, it has 1 S at 2.31 Å and 3 Se at 2.44 Å, where Cu had 1 S at 2.27 Å and 3 Se at 2.42 Å.", "In DD-RSH-CAM some of the charge is in a band at a charge of +3, so that state is left out.", "At a charge of +3 at least one starting structure didn't settle, or rearranged the whole cell, and is left out. Where Fe has a partly filled d or f shell, its levels are less sure, since its structures and spins come from semilocal functionals, and a hybrid too can misplace such a shell.", "These further numbers aren't settled. By DD-RSH-CAM's own states, at +3, +1 and 0, (+1/0) lies 0.59 eV inside the conduction band. The energy of so spread an electron depends on the cell. At its one k-point, the perfect crystal's lowest empty level lies 0.86 eV above the conduction-band bottom, and the electron gains up to 0.17 eV by exchange with itself."]}, "run_times": {"this_property": ["Our DFT code, r²SCAN DFPT permittivity and Born charges with their ground state (8 atoms, 245 k-points, 1,215-point k-mesh for the density and further k-points of its own for the field's response): 3.1 min on 16 vCPUs (AMD EPYC).", "Our DFT code, RPA@r²SCAN dielectric matrix at one q-point with its ground state (8 atoms, 4 k-points, 741 empty bands, 150 eV screening cutoff): 42 s on 16 vCPUs (AMD EPYC).", "Our DFT code, DD-RSH-CAM single point (8 atoms, 80 k-points): 2.3 min on 16 vCPUs (AMD EPYC).", "Our DFT code, DD-RSH-CAM's screened stand-in single point with band energies (8 atoms, 80 k-points, bands at 1 k-point): 1.9 min on 16 vCPUs (AMD EPYC).", "Our DFT code, r²SCAN single point (8 atoms, 60 k-points): 16 s on 4 vCPUs (Intel Xeon Platinum 8175M).", "Our DFT code, HSE06 single point with band energies (8 atoms, 80 k-points, bands at 1 k-point): 80 s on 16 vCPUs (AMD EPYC).", "Our DFT code, r²SCAN single point with band energies (8 atoms, 5×5×5 k-mesh, bands at 4 k-points): 15 s on 4 vCPUs (AMD EPYC).", "Our DFT code, r²SCAN DFPT permittivity and Born charges with their ground state (8 atoms, 48 k-points): 2.5 min on 16 vCPUs (AMD EPYC).", "Our DFT code, r²SCAN DFPT Γ-point phonons with their ground state (8 atoms, 48 k-points): 15 min on 16 vCPUs (AMD EPYC).", "pydefect, finite-size charge corrections, 27 runs: 2 to 3 s each on 4 vCPUs, summing to 60 s.", "Its runs, timed or not, include those on the perfect crystal, and the semilocal search for the defect's structures."]}}